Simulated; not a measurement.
{"formula": "Sr2NiPdIn4", "space_group": "Amm2", "property": "orbital make-up of the electronic states", "method": {"name": "r²SCAN, with Löwdin's projections of the states", "program": "our DFT code", "known_error": "In our tests on 61 crystals, our DFT code and VASP agreed within 0.05 eV on a centre and 1 point on a share nine times in ten, but another choice of orbitals often changes a share by 10 to 60% of itself, and typically moves a centre by 0.1 eV, or by 0.3 for an early metal's d and 0.7 for a metal's p."}, "notes": ["Our DFT code projects the states on free atoms' orbitals, made orthogonal by Löwdin's method, and our own script averages over energy, so counts and shares are approximate.", "A shell's centre is the mean energy of the middle 80% of its filled states, over all its element's atoms, and its marks are the means around their 10% and 90% points. Its count includes its share of the bonds, so a formally empty shell has one too.", "Energies are from the Fermi level, and states are counted down to −12 eV, or −17 for In 5s and In 5p. A shell may have gaps between its marks, so its centre is a mean and needn't be a level. Weight in a distant band can pull a mark far out, and the centre too.", "Densities of states are of both spins, and are converged to about 5%, except beside narrow peaks and in dips. Those at the Fermi level are averaged over about 0.1 eV, so beside a steep edge they take in its tail.", "The rest of the states lies in shells that aren't named, such as most elements' outer s, or in no orbital, as between the atoms. Most metals' empty p shells aren't projected on, so their neighbours' counts and shares take in part of that weight.", "The empty d shell of Sr is projected on for the shares, and not for the counts.", "The d shell of Sr is wide enough to take in part of the neighbours' states, so its weight at the Fermi level can be too high.", "These states are calculated without spin–orbit coupling, which would split In 5p."], "values": {"filled_shells": {"Ni 3d": {"electrons_per_atom": 9.0, "centre_eV": -1.47, "lower_mark_eV": -2.2, "upper_mark_eV": -0.8}, "Pd 4d": {"electrons_per_atom": 9.4, "centre_eV": -3.21, "lower_mark_eV": -4.2, "upper_mark_eV": -2.1}, "In 5s": {"electrons_per_atom": 1.3, "centre_eV": -5.61, "lower_mark_eV": -7.9, "upper_mark_eV": -1.8}, "In 5p": {"electrons_per_atom": 2.4, "centre_eV": -2.49, "lower_mark_eV": -6.1, "upper_mark_eV": -0.5}}, "states_at_the_fermi_level_per_eV_per_atom": 0.4, "mean_states_per_eV_per_atom_in_ranges_from_the_fermi_level": {"−1.5 to 0 eV": 0.8, "−0.3 to 0 eV": 0.42, "0 to 0.3 eV": 0.43, "0 to 1.5 eV": 0.38}, "shares_at_the_fermi_level_percent": {"In 5p": 48, "Sr 4d": 20, "Ni 3d": 14, "In 5s": 6, "Pd 4d": 5, "the rest": 7}, "states_at_the_fermi_level_per_eV_per_atom_of_its_element": {"Sr 4d": 0.32, "Ni 3d": 0.45, "Pd 4d": 0.15, "In 5s": 0.05, "In 5p": 0.39}}, "structure": {"cell": {"a": 7.841, "b": 4.449, "c": 11.071}, "sites": [["Sr", "2a", 0, 0, 0], ["Sr", "2b", 0.5, 0, 0.1093], ["Ni", "2a", 0, 0, 0.2754], ["Pd", "2b", 0.5, 0, 0.8323], ["In", "4c", 0.1876, 0, 0.7122], ["In", "4c", 0.2964, 0, 0.3931]], "relaxed_in": "r²SCAN", "starting_structure": "a calculated one from the Open Quantum Materials Database"}, "ground_state": {"method": "r²SCAN", "program": "our DFT code", "energy_above_hull_meV_per_atom": 26, "magnetic_order": "none"}, "notes_on_the_results": {"notes": ["Within 1.5 eV of the Fermi level the density of states, per eV and atom and averaged over about 0.1 eV, is highest (1.79) at the lower end of that range. Within 1.5 eV of the Fermi level it is lowest (0.30) at +1.05 eV."]}, "run_times": {"this_property": ["Our DFT code, r²SCAN single point with density of states, 2 runs (8 atoms, 405 k-points, 2,304-point k-mesh for the density of states): 56 to 65 s each on 16 vCPUs (AMD EPYC).", "Of these, the runs added for the analysis of the shells (methods run: r²SCAN) used 15 vCPU-minutes.", "Of these, the runs added for the analysis of the Fermi level (methods run: r²SCAN) used 17 vCPU-minutes.", "A calculation may also rest on runs that weren't added for it."]}}